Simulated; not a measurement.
{"material": "Dy on CdZnTe₂(001)", "family": "semiconductors under one contact", "design": {"semiconductor": "CdZnTe2", "face": "(001)", "contact": "Dy"}, "name": "Dy on CdZnTe₂(001)", "semiconductor": "CdZnTe2", "semiconductor_face": "(001)", "contact": "Dy", "contact_structure": "hcp", "contact_space_group": "P6_3/mmc", "spin": "none, so any magnetic order is left out", "terminating_element": null, "segregated_element": null, "method": "Periodic cells of alternating semiconductor and contact, each with two interfaces and its own orientation of the contact, which takes the strain. The learned potential PET-MAD chose each cell's endings and arrangement. Our DFT code then relaxed all but the semiconductor's middle in r²SCAN (PAW, 480 eV). A barrier joins r²SCAN's Fermi level to the bulk's HSE06 band edges through the electrostatic potential in that middle, with spin–orbit coupling in the valence edge. It and the interface energy are means of the cell's two interfaces. The interface energy is against the bulk semiconductor and the strained contact, whose strain energy is the learned potential's, at the chemical potentials given, which are in the middle of any range that is left free, and against the pure element for any added atoms. That with no reservoir has each cell at the potentials that favour it least, of those that the two crystals allow with the difference between the two mixed elements held as given. A relaxation has settled once its forces are under 0.12 eV/Å and the next step promises under 0.03 eV, or once they are under 0.35 eV/Å and two steps have gained under 0.03 eV.", "check_against_measurements": {"summary": "The calculated electron barriers were compared with 84 published values, for cleanly laid metals and a few silicides on 16 semiconductors, and their difference between two semiconductors under one contact was 0.42 eV off (root mean square), or 0.38 eV without two partly finished cases. Diamond, SiC, GaN and ZnO were then set aside, as their barriers had been 0.6 to 1.2 eV off in separate checks of changing the contact, and on the other eleven it was 0.30 eV off, against 0.58 eV for predicting none, with barriers that were 0.16 eV too low on average, and nearly 0.4 eV on ZnS, ZnTe and CdTe. The difference between two contacts on one III–V crystal was worse than predicting none, and so was that between two nitrides or other such compounds on Si or Ge. On Ge, counting a later comparison, six of the seven contacts that were calculated under 0.35 eV measure 0.49 to 0.60. The ordered alloys, InAs, GaSb, AlSb, AlP, BP, BAs, BeTe, CdSe, the polar faces of CdS, compound contacts on any of these but Si and Ge, hole barriers, interface energies and the effect of changing the face are unchecked.", "properties": {"electron barrier": {"bar": "missed, with an error in a change of 0.42 eV, against a bar of 0.40 and 1.50 for predicting no change, once two partly finished cases are counted", "least_change_taken_as_resolved": "0.45 eV"}}, "failed": {"a barrier's change between two contacts on one III–V crystal": "an error in a change of 0.22 eV, against a bar of 0.40 and 0.17 for predicting no change", "a barrier's change between two nitrides or other such compounds on Si or Ge": "an error in a change of 0.36 eV, against a bar of 0.40 and 0.26 for predicting no change"}}, "known_limit": "Where our DFT code holds a lanthanide's 4f shell in the core, it uses pslibrary's PAW files with an added f projector. That projector was set by agreement with VASP, so a repeat in VASP isn't wholly independent.", "notes": ["the 4f electrons of Dy are held in the core, as for a trivalent atom", "every interface is clean and at 0 K; the search lets the outer 3 to 4 Å of each crystal mix, which for a reactive metal can take up most or all of the contact, as that may be only 11 Å thick", "the search is short and can miss the lowest arrangement, and the barriers have no image lowering or band bending", "the k-mesh is shifted to leave out the zone's centre, so states at a band's very edge aren't sampled; a negative barrier means that the Fermi level lies in the band, and its size is rough", "VASP supplied the band edges' small steps from the k-mesh to the true extrema, and the spin–orbit shift", "the learned potential was given Y in place of Dy", "the two mixed elements' chemical potentials differ as the energies of formation of CdTe and ZnTe do, or as nearly as the contact allows", "CdZnTe₂ is an ordered crystal, which stands for the alloy with equal parts", "a parent compound's calculated gap is 0.2 to 0.4 eV too narrow, so this crystal's is probably narrower than the real alloy's"], "caution": "Some of these results are doubtful; see the notes after them.", "electron_barrier_eV": 0.46, "hole_barrier_eV": 1.02, "hse06_band_gap_eV": 1.48, "interface_energy_J_per_m2": -1.9, "interface_energy_with_no_reservoir_J_per_m2": -1.56, "values_are": "means over the cells", "cells_without_a_result": 0, "barrier_standard_error_eV": 0.37, "barrier_standard_error_is": "from the difference between a cell's two interfaces", "chemical_potentials_against_the_elements_eV": {"Cd": -0.56, "Zn": -0.56, "Te": -0.56, "Dy": 0.0}, "cells": [{"contact_face": "(0001)", "contact_strains_percent": [0.5, -3.3], "area_angstrom2": 99.8, "formula": "Cd20Dy44Te47Zn20", "electron_barrier_eV": 0.14, "hole_barrier_eV": 1.34, "interface_energy_J_per_m2": -1.91, "rough_electron_barriers_at_the_semiconductors_upper_and_lower_faces_from_the_field_in_its_middle_eV": [0.02, 0.25], "k_mesh": [4, 2, 1], "largest_force_eV_per_angstrom": 0.111, "relaxation_settled": true, "thickest_mixed_layer_angstrom": 4.9, "contact_atoms": 44, "contact_atoms_over_3.6_angstrom_from_the_semiconductors": 9, "structure_from_the_learned_potential": {"lattice_angstrom": [[4.468, 4.468, 0.0], [-13.403, 8.936, 0.0], [7.389, -1.749, 40.914]], "species": ["Dy", "Dy", "Dy", "Dy", "Dy", "Dy", "Dy", "Dy", "Dy", "Te", "Te", "Te", "Te", "Te", "Dy", "Dy", "Dy", "Dy", "Dy", "Te", "Cd", "Dy", "Dy", "Dy", "Cd", "Cd", "Cd", "Cd", "Te", "Te", "Te", "Te", "Te", "Zn", "Zn", "Zn", "Zn", "Zn", "Te", "Te", "Te", "Te", "Te", "Cd", "Cd", "Cd", "Cd", "Cd", "Te", "Te", "Te", "Te", "Te", "Zn", "Zn", "Zn", "Zn", "Zn", "Te", "Te", "Te", "Te", "Te", "Cd", "Cd", "Cd", "Cd", "Cd", "Te", "Te", "Te", "Te", "Te", "Zn", "Zn", "Zn", "Zn", "Zn", "Te", "Te", "Te", "Te", "Te", "Cd", "Cd", "Cd", "Cd", "Cd", "Te", "Te", "Te", "Te", "Te", "Dy", "Dy", "Dy", "Te", "Zn", "Zn", "Dy", "Te", "Zn", "Zn", "Dy", "Dy", "Te", "Dy", "Dy", "Dy", "Te", "Te", "Te", "Zn", "Dy", "Dy", "Dy", "Dy", "Dy", "Dy", "Dy", "Dy", "Dy", "Dy", "Dy", "Dy", "Dy", "Dy", "Dy", "Dy", "Dy", "Dy"], "cartesian_positions_angstrom": [[-1.306, 3.044, -17.572], [-12.173, 9.514, -17.539], [-9.659, 7.005, -17.473], [-3.748, 5.651, -17.452], [-2.645, 8.999, -17.356], [-6.34, 8.176, -17.309], [-8.753, 10.632, -17.326], [2.163, 4.096, -17.34], [-0.218, 6.513, -17.286], [-8.63, 8.583, -14.959], [-0.105, 4.208, -14.962], [-9.094, 12.949, -14.854], [-4.454, 8.691, -14.729], [-4.472, 4.097, -14.743], [-11.248, 10.751, -14.264], [-6.589, 6.326, -14.194], [-2.289, 1.784, -14.192], [-2.281, 6.433, -14.1], [-6.656, 10.938, -14.122], [-10.842, 8.76, -12.022], [1.151, 3.631, -11.925], [-4.105, 8.74, -11.603], [-4.809, 4.487, -11.573], [4.174, 4.61, -11.373], [-1.932, 3.086, -11.431], [-6.883, 7.158, -11.277], [-2.046, 6.125, -11.133], [-6.913, 10.217, -10.993], [-9.156, 11.182, -9.418], [0.173, 6.753, -9.369], [-9.007, 6.604, -9.338], [-4.475, 6.676, -9.282], [0.05, 2.264, -9.286], [-8.96, 8.942, -7.844], [-4.473, 4.384, -7.779], [-4.453, 8.97, -7.766], [0.023, -0.072, -7.848], [0.005, 4.524, -7.801], [-11.169, 8.936, -6.376], [-2.234, 8.936, -6.376], [-6.702, 8.936, -6.376], [2.234, 4.468, -6.376], [-2.234, 4.468, -6.376], [-6.702, 11.169, -4.653], [-2.234, 6.702, -4.653], [-6.702, 6.702, -4.653], [-11.169, 11.169, -4.653], [-2.234, 2.234, -4.653], [-8.936, 6.702, -2.929], [0.0, 6.702, -2.929], [-4.468, 6.702, -2.929], [-8.936, 11.169, -2.929], [0.0, 2.234, -2.929], [-8.936, 8.936, -1.464], [-4.468, 4.468, -1.464], [-4.468, 8.936, -1.464], [0.0, 0.0, -1.464], [0.0, 4.468, -1.464], [-11.169, 8.936, 0.0], [-2.234, 8.936, 0.0], [-6.702, 8.936, 0.0], [2.234, 4.468, 0.0], [-2.234, 4.468, 0.0], [-6.702, 11.169, 1.724], [-2.234, 6.702, 1.724], [-6.702, 6.702, 1.724], [-11.169, 11.169, 1.724], [-2.234, 2.234, 1.724], [-8.936, 6.702, 3.447], [0.0, 6.702, 3.447], [-4.468, 6.702, 3.447], [-8.936, 11.169, 3.447], [0.0, 2.234, 3.447], [-8.936, 8.936, 4.912], [-4.468, 4.468, 4.912], [-4.468, 8.936, 4.912], [0.0, 0.0, 4.912], [0.0, 4.468, 4.912], [-11.169, 8.936, 6.376], [-2.234, 8.936, 6.376], [-6.702, 8.936, 6.376], [2.234, 4.468, 6.376], [-2.234, 4.468, 6.376], [-6.798, 11.18, 8.068], [-2.093, 6.717, 8.093], [-7.042, 6.642, 8.069], [-10.968, 11.205, 8.074], [-2.131, 2.266, 8.06], [-4.568, 7.006, 9.536], [0.172, 6.249, 9.746], [0.18, 1.804, 9.746], [-8.95, 10.778, 10.27], [-9.341, 6.68, 10.171], [-6.856, 8.558, 10.87], [-11.703, 8.66, 11.428], [-1.968, 1.983, 11.907], [-2.351, 4.885, 12.138], [-0.423, 6.963, 12.281], [0.978, 2.667, 12.417], [-3.633, 7.581, 12.36], [-6.407, 5.751, 12.613], [3.156, 3.69, 12.633], [-6.251, 8.532, 13.743], [-8.85, 10.226, 13.768], [-0.053, 4.858, 14.379], [-10.813, 7.722, 14.351], [-4.354, 4.422, 14.465], [0.318, 0.751, 14.601], [-8.491, 5.78, 14.885], [-2.55, 7.114, 15.252], [-2.024, 2.604, 15.375], [2.442, 2.959, 15.448], [-7.608, 8.404, 15.807], [-5.003, 7.644, 17.254], [-10.388, 9.39, 17.335], [-7.032, 10.589, 17.425], [-2.383, 5.105, 17.64], [0.245, 2.831, 17.728], [-6.02, 4.242, 17.784], [0.968, 6.241, 17.924], [3.799, 3.963, 18.005], [-8.285, 6.732, 18.154], [-4.385, 5.775, 20.502], [-0.945, 6.789, 20.689], [-6.736, 8.316, 20.553], [-3.363, 9.235, 20.703], [-9.286, 10.724, 20.575], [-10.359, 7.33, 20.652], [1.637, 4.337, 20.71], [0.779, 0.881, 20.679], [-1.814, 3.231, 20.627]]}, "structure_relaxed_in_r2scan": {"lattice_angstrom": [[4.468, 4.468, 0.0], [-13.403, 8.936, 0.0], [7.374, -1.681, 40.694]], "species": ["Dy", "Dy", "Dy", "Dy", "Dy", "Dy", "Dy", "Dy", "Dy", "Te", "Te", "Te", "Te", "Te", "Dy", "Dy", "Dy", "Dy", "Dy", "Te", "Cd", "Dy", "Dy", "Dy", "Cd", "Cd", "Cd", "Cd", "Te", "Te", "Te", "Te", "Te", "Zn", "Zn", "Zn", "Zn", "Zn", "Te", "Te", "Te", "Te", "Te", "Cd", "Cd", "Cd", "Cd", "Cd", "Te", "Te", "Te", "Te", "Te", "Zn", "Zn", "Zn", "Zn", "Zn", "Te", "Te", "Te", "Te", "Te", "Cd", "Cd", "Cd", "Cd", "Cd", "Te", "Te", "Te", "Te", "Te", "Zn", "Zn", "Zn", "Zn", "Zn", "Te", "Te", "Te", "Te", "Te", "Cd", "Cd", "Cd", "Cd", "Cd", "Te", "Te", "Te", "Te", "Te", "Dy", "Dy", "Dy", "Te", "Zn", "Zn", "Dy", "Te", "Zn", "Zn", "Dy", "Dy", "Te", "Dy", "Dy", "Dy", "Te", "Te", "Te", "Zn", "Dy", "Dy", "Dy", "Dy", "Dy", "Dy", "Dy", "Dy", "Dy", "Dy", "Dy", "Dy", "Dy", "Dy", "Dy", "Dy", "Dy", "Dy"], "cartesian_positions_angstrom": [[-1.171, 2.904, -17.554], [-12.203, 9.357, -17.354], [-9.48, 6.936, -17.347], [-3.623, 5.56, -17.643], [-2.571, 8.884, -17.32], [-6.203, 8.128, -17.278], [-8.781, 10.522, -17.207], [2.14, 4.012, -17.334], [-0.134, 6.524, -17.368], [-8.356, 8.557, -14.907], [-0.331, 4.437, -15.03], [-9.342, 12.771, -14.717], [-4.449, 8.969, -14.733], [-4.511, 4.073, -14.912], [-11.927, 11.041, -14.095], [-6.396, 6.374, -14.146], [-2.368, 1.803, -14.242], [-2.466, 6.562, -14.196], [-6.553, 11.248, -14.133], [-10.894, 9.068, -12.098], [0.858, 4.419, -11.907], [-4.125, 8.631, -11.657], [-4.728, 4.366, -11.688], [4.109, 4.575, -11.416], [-1.799, 3.091, -11.562], [-6.866, 6.989, -11.237], [-1.924, 6.062, -11.297], [-6.903, 10.17, -11.19], [-9.055, 11.19, -9.417], [0.142, 6.772, -9.321], [-9.02, 6.595, -9.353], [-4.39, 6.631, -9.325], [0.059, 2.208, -9.307], [-8.962, 8.936, -7.883], [-4.475, 4.388, -7.768], [-4.457, 8.954, -7.803], [0.025, -0.05, -7.856], [-0.005, 4.48, -7.835], [-11.169, 8.936, -6.376], [-2.234, 8.936, -6.376], [-6.702, 8.936, -6.376], [2.234, 4.468, -6.376], [-2.234, 4.468, -6.376], [-6.702, 11.169, -4.653], [-2.234, 6.702, -4.653], [-6.702, 6.702, -4.653], [-11.169, 11.169, -4.653], [-2.234, 2.234, -4.653], [-8.936, 6.702, -2.929], [0.0, 6.702, -2.929], [-4.468, 6.702, -2.929], [-8.936, 11.169, -2.929], [0.0, 2.234, -2.929], [-8.936, 8.936, -1.464], [-4.468, 4.468, -1.464], [-4.468, 8.936, -1.464], [0.0, 0.0, -1.464], [0.0, 4.468, -1.464], [-11.169, 8.936, 0.0], [-2.234, 8.936, 0.0], [-6.702, 8.936, 0.0], [2.234, 4.468, 0.0], [-2.234, 4.468, 0.0], [-6.702, 11.169, 1.724], [-2.234, 6.702, 1.724], [-6.702, 6.702, 1.724], [-11.169, 11.169, 1.724], [-2.234, 2.234, 1.724], [-8.936, 6.702, 3.447], [0.0, 6.702, 3.447], [-4.468, 6.702, 3.447], [-8.936, 11.169, 3.447], [0.0, 2.234, 3.447], [-8.936, 8.936, 4.912], [-4.468, 4.468, 4.912], [-4.468, 8.936, 4.912], [0.0, 0.0, 4.912], [0.0, 4.468, 4.912], [-11.169, 8.936, 6.376], [-2.234, 8.936, 6.376], [-6.702, 8.936, 6.376], [2.234, 4.468, 6.376], [-2.234, 4.468, 6.376], [-6.795, 11.165, 8.11], [-2.083, 6.728, 8.118], [-7.036, 6.646, 8.152], [-10.968, 11.199, 8.105], [-2.15, 2.276, 8.081], [-4.521, 7.071, 9.551], [0.168, 6.165, 9.736], [0.149, 1.746, 9.753], [-8.972, 10.728, 10.199], [-9.402, 6.702, 10.276], [-6.847, 8.582, 10.912], [-11.763, 8.565, 11.435], [-2.007, 1.988, 11.96], [-2.411, 4.898, 12.131], [-0.449, 6.979, 12.24], [0.904, 2.656, 12.326], [-3.578, 7.661, 12.378], [-6.402, 5.816, 12.6], [3.084, 3.675, 12.666], [-6.229, 8.577, 13.799], [-8.84, 10.264, 13.739], [-0.04, 4.798, 14.262], [-10.768, 7.745, 14.366], [-4.411, 4.429, 14.444], [0.335, 0.782, 14.486], [-8.434, 5.765, 14.934], [-2.536, 7.103, 15.273], [-2.012, 2.622, 15.324], [2.385, 3.025, 15.401], [-7.742, 8.438, 15.814], [-5.088, 7.58, 17.157], [-10.285, 9.429, 17.228], [-6.975, 10.662, 17.248], [-2.413, 5.076, 17.62], [0.184, 2.859, 17.623], [-5.992, 4.222, 17.78], [0.891, 6.236, 17.771], [3.807, 3.977, 17.945], [-8.32, 6.61, 18.113], [-4.385, 5.715, 20.476], [-0.909, 6.777, 20.599], [-6.731, 8.24, 20.42], [-3.426, 9.132, 20.666], [-9.209, 10.679, 20.385], [-10.366, 7.303, 20.502], [1.566, 4.296, 20.526], [0.889, 0.91, 20.438], [-1.807, 3.151, 20.538]]}}, {"contact_face": "(0001)", "contact_strains_percent": [4.4, 0.5], "area_angstrom2": 59.9, "formula": "Cd12Dy28Te29Zn12", "electron_barrier_eV": 0.78, "hole_barrier_eV": 0.69, "interface_energy_J_per_m2": -1.89, "rough_electron_barriers_at_the_semiconductors_upper_and_lower_faces_from_the_field_in_its_middle_eV": [1.51, 0.06], "depth_of_the_deepest_atom_whose_bonding_differs_from_the_bulks_angstrom": 4.6, "k_mesh": [4, 4, 1], "largest_force_eV_per_angstrom": 0.092, "relaxation_settled": true, "thickest_mixed_layer_angstrom": 6.6, "contact_atoms": 28, "contact_atoms_over_3.6_angstrom_from_the_semiconductors": 7, "structure_from_the_learned_potential": {"lattice_angstrom": [[4.468, 4.468, 0.0], [-8.936, 4.468, 0.0], [-3.752, -1.085, 42.42]], "species": ["Dy", "Dy", "Dy", "Dy", "Dy", "Te", "Te", "Te", "Dy", "Dy", "Cd", "Te", "Dy", "Cd", "Dy", "Cd", "Te", "Te", "Te", "Zn", "Zn", "Zn", "Te", "Te", "Te", "Cd", "Cd", "Cd", "Te", "Te", "Te", "Zn", "Zn", "Zn", "Te", "Te", "Te", "Cd", "Cd", "Cd", "Te", "Te", "Te", "Zn", "Zn", "Zn", "Te", "Te", "Te", "Cd", "Cd", "Cd", "Te", "Te", "Zn", "Dy", "Zn", "Zn", "Te", "Dy", "Dy", "Dy", "Te", "Te", "Te", "Dy", "Dy", "Dy", "Dy", "Dy", "Te", "Dy", "Dy", "Dy", "Dy", "Dy", "Dy", "Dy", "Dy", "Dy", "Dy"], "cartesian_positions_angstrom": [[-5.015, 7.303, -17.307], [1.397, 5.63, -17.296], [0.494, 1.788, -17.246], [-5.775, 3.796, -17.194], [-2.079, 4.507, -16.881], [-3.954, 3.077, -14.828], [0.727, 3.752, -14.832], [-3.467, 8.12, -14.771], [-1.272, 1.471, -14.053], [-5.974, 6.024, -13.978], [-2.71, 4.15, -12.454], [3.131, 3.881, -11.83], [-2.784, 7.138, -11.586], [1.032, 1.314, -11.573], [0.199, 4.318, -11.534], [-5.179, 5.007, -11.188], [-0.164, 6.725, -9.708], [-0.378, 2.373, -9.288], [-4.215, 6.642, -9.018], [-4.455, 4.328, -7.779], [-0.021, 0.102, -7.807], [0.008, 4.582, -7.87], [-6.702, 4.468, -6.376], [2.234, 4.468, -6.376], [-2.234, 4.468, -6.376], [-2.234, 6.702, -4.653], [-6.702, 6.702, -4.653], [-2.234, 2.234, -4.653], [-4.468, 2.234, -2.929], [-4.468, 6.702, -2.929], [0.0, 2.234, -2.929], [-4.468, 4.468, -1.464], [0.0, 0.0, -1.464], [0.0, 4.468, -1.464], [-6.702, 4.468, 0.0], [2.234, 4.468, 0.0], [-2.234, 4.468, 0.0], [-2.234, 6.702, 1.724], [-6.702, 6.702, 1.724], [-2.234, 2.234, 1.724], [-4.468, 2.234, 3.447], [-4.468, 6.702, 3.447], [0.0, 2.234, 3.447], [-4.468, 4.468, 4.912], [0.0, 0.0, 4.912], [0.0, 4.468, 4.912], [-6.702, 4.468, 6.376], [2.234, 4.468, 6.376], [-2.234, 4.468, 6.376], [-2.401, 6.702, 8.234], [-6.463, 6.697, 8.232], [-2.15, 2.228, 8.072], [-0.0, 0.529, 10.757], [-4.289, 3.833, 10.813], [-1.951, 2.392, 10.575], [-4.423, 6.651, 10.812], [-1.671, 6.495, 10.818], [1.774, 2.426, 10.835], [0.014, 4.433, 10.901], [2.315, 4.556, 13.025], [-6.645, 4.458, 13.006], [-2.203, 4.37, 13.089], [-4.399, 6.702, 14.042], [-0.004, 2.174, 14.161], [-4.387, 2.22, 14.211], [2.127, 2.789, 16.262], [-2.048, 6.176, 16.361], [-2.229, 2.087, 16.48], [-4.803, 4.557, 16.397], [-8.385, 4.404, 16.397], [-0.162, 4.193, 17.507], [1.28, 5.428, 19.796], [0.296, 1.757, 19.449], [-6.038, 3.537, 19.519], [-2.503, 4.382, 19.548], [-4.988, 7.018, 19.374], [-0.39, 3.721, 22.346], [3.264, 4.615, 22.367], [-3.004, 6.537, 22.407], [-3.98, 2.922, 22.511], [-6.577, 5.56, 22.456]]}, "structure_relaxed_in_r2scan": {"lattice_angstrom": [[4.468, 4.468, 0.0], [-8.936, 4.468, 0.0], [-3.837, -1.106, 42.332]], "species": ["Dy", "Dy", "Dy", "Dy", "Dy", "Te", "Te", "Te", "Dy", "Dy", "Cd", "Te", "Dy", "Cd", "Dy", "Cd", "Te", "Te", "Te", "Zn", "Zn", "Zn", "Te", "Te", "Te", "Cd", "Cd", "Cd", "Te", "Te", "Te", "Zn", "Zn", "Zn", "Te", "Te", "Te", "Cd", "Cd", "Cd", "Te", "Te", "Te", "Zn", "Zn", "Zn", "Te", "Te", "Te", "Cd", "Cd", "Cd", "Te", "Te", "Zn", "Dy", "Zn", "Zn", "Te", "Dy", "Dy", "Dy", "Te", "Te", "Te", "Dy", "Dy", "Dy", "Dy", "Dy", "Te", "Dy", "Dy", "Dy", "Dy", "Dy", "Dy", "Dy", "Dy", "Dy", "Dy"], "cartesian_positions_angstrom": [[-4.957, 7.289, -17.378], [1.42, 5.622, -17.273], [0.542, 1.824, -17.233], [-5.785, 3.781, -17.205], [-2.046, 4.481, -16.981], [-3.928, 3.171, -14.882], [0.707, 3.818, -14.834], [-3.491, 8.232, -14.84], [-1.303, 1.55, -14.055], [-5.98, 6.082, -14.012], [-2.752, 4.132, -12.404], [3.156, 3.871, -11.833], [-2.807, 7.127, -11.53], [0.945, 1.32, -11.731], [0.213, 4.255, -11.545], [-5.25, 5.051, -11.208], [-0.191, 6.694, -9.706], [-0.318, 2.34, -9.288], [-4.264, 6.63, -9.003], [-4.456, 4.32, -7.775], [-0.014, 0.101, -7.801], [-0.001, 4.538, -7.867], [-6.702, 4.468, -6.376], [2.234, 4.468, -6.376], [-2.234, 4.468, -6.376], [-2.234, 6.702, -4.653], [-6.702, 6.702, -4.653], [-2.234, 2.234, -4.653], [-4.468, 2.234, -2.929], [-4.468, 6.702, -2.929], [0.0, 2.234, -2.929], [-4.468, 4.468, -1.464], [0.0, 0.0, -1.464], [0.0, 4.468, -1.464], [-6.702, 4.468, 0.0], [2.234, 4.468, 0.0], [-2.234, 4.468, 0.0], [-2.234, 6.702, 1.724], [-6.702, 6.702, 1.724], [-2.234, 2.234, 1.724], [-4.468, 2.234, 3.447], [-4.468, 6.702, 3.447], [0.0, 2.234, 3.447], [-4.468, 4.468, 4.912], [0.0, 0.0, 4.912], [0.0, 4.468, 4.912], [-6.702, 4.468, 6.376], [2.234, 4.468, 6.376], [-2.234, 4.468, 6.376], [-2.475, 6.702, 8.25], [-6.374, 6.696, 8.247], [-2.174, 2.224, 8.11], [-0.033, 0.527, 10.747], [-4.281, 3.851, 10.794], [-1.97, 2.395, 10.647], [-4.401, 6.66, 10.915], [-1.672, 6.489, 10.829], [1.802, 2.399, 10.833], [0.048, 4.448, 10.9], [2.327, 4.556, 13.024], [-6.624, 4.449, 13.019], [-2.188, 4.359, 13.096], [-4.379, 6.695, 14.082], [-0.008, 2.139, 14.162], [-4.365, 2.26, 14.222], [2.096, 2.801, 16.199], [-1.984, 6.192, 16.348], [-2.221, 2.05, 16.501], [-4.797, 4.589, 16.485], [-8.371, 4.388, 16.453], [-0.186, 4.145, 17.496], [1.243, 5.472, 19.74], [0.267, 1.76, 19.464], [-6.072, 3.606, 19.486], [-2.521, 4.391, 19.528], [-4.984, 7.046, 19.353], [-0.384, 3.751, 22.287], [3.236, 4.628, 22.273], [-3.013, 6.547, 22.344], [-3.96, 2.933, 22.428], [-6.563, 5.579, 22.36]]}}], "notes_on_the_results": {"notes": ["in cells 1 and 2 the two interfaces together are rich in the semiconductor's anions, as the search could choose among a face's endings and add atoms; a real contact with fewer to draw on could have another barrier", "at electron barriers under 0.16 eV the Fermi level is inside r²SCAN's own conduction band, whose electrons may hold the barrier up", "at hole barriers under −0.02 eV the Fermi level is inside r²SCAN's own valence band, whose holes may hold the barrier up", "in all of its cells the two crystals have mixed, so the interface isn't abrupt: the barrier there is that of the mixed layer found, and not of the contact's own crystal and face, and the interface energy includes the heat of that reaction, as far as this thin cell and short search let it go", "the search could add or remove atoms at the chemical potentials given, as if from a reservoir, and the interface energy includes what that gained; had the two crystals been their only source, with pure elements left over or the alloy's proportions shifted, the same cells would give −1.56 J/m², or less if those elements reacted in turn", "along (001) this ordered alloy is a stack of pure planes, and the search tried only three of each face's four endings, so which parent compound's layer meets the contact, and a surplus of up to a plane, may come from that limit or from only a slight preference"]}, "run_times": ["structure search with the learned potential PET-MAD, 2 runs (81 to 131 atoms): 332 to 505 s each on 16 vCPUs (AMD EPYC, Intel Xeon).", "r²SCAN relaxation in our DFT code, 2 runs (81 to 131 atoms): 164 to 406 s each on 16 vCPUs (AMD EPYC).", "r²SCAN single point in our DFT code (131 atoms): 1,154 s on 60 vCPUs (Intel Xeon).", "r²SCAN single point in our DFT code (81 atoms): 135 s on 16 vCPUs (AMD EPYC)."]}